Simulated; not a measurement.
{"formula": "Sr2Zn3InSn4", "space_group": "P-4m2", "property": "Mössbauer parameters", "of": {"nucleus": "119Sn"}, "method": {"name": "r²SCAN", "program": "dft", "known_error": "In our tests its isomer shifts missed 27 measured ones by 0.12 mm/s on average, and its splittings were typically a quarter off, and too large for tin(II)."}, "notes": ["The parameters are for atoms at rest. Velocities are for the γ ray of 23.87 keV. The splitting has the sign of eQVzz, for the excited level's tabulated quadrupole moment Q of −132 mb (Stone, IAEA, INDC(NDS)-0833, 2021). A site's number counts its element's sites in the structure's order.", "The isomer shift is against CaSnO₃ or SnO₂, from the density at the nucleus by a straight line that is fitted to the measured shifts of 27 sites. How well it ranks similar crystals hasn't been tested.", "Spin–orbit coupling is left out, which can move the gradients at and beside In and Sn. In our tests it moved some heavy elements' by next to nothing, and Bi's in Bi₂Se₃ by over half.", "The remaining notes are on the crystal's structure and ground state.", "r²SCAN puts grey tin, the reference for Sn, about 0.1 eV per atom too far below white tin, the metal (against the real difference in Mehl et al., arXiv:2010.07168). So a metal's formation energy can be about 0.1 eV too high for each Sn atom, as our fit to measured intermetallics also finds, with a wide scatter. That changes its energy above the hull only where elemental Sn is a competing phase."], "structure": {"cell": {"a": 4.775, "c": 11.322}, "sites": [["Sr", "2g", 0, 0.5, 0.2561], ["Zn", "1a", 0, 0, 0], ["Zn", "2g", 0, 0.5, 0.6274], ["In", "1b", 0.5, 0.5, 0], ["Sn", "1c", 0.5, 0.5, 0.5], ["Sn", "1d", 0, 0, 0.5], ["Sn", "2g", 0, 0.5, 0.8587]], "relaxed_in": "r²SCAN", "starting_structure": "a calculated one from the Alexandria database"}, "values": {"sites": {"Sn1": {"isomer_shift_mm_per_s": 2.29, "quadrupole_splitting_mm_per_s": 1.43, "Vzz_1e21_V_per_m2": -17.2, "asymmetry": 0, "Vzz_axis": "along c"}, "Sn2": {"isomer_shift_mm_per_s": 2.29, "quadrupole_splitting_mm_per_s": 1.47, "Vzz_1e21_V_per_m2": -17.7, "asymmetry": 0, "Vzz_axis": "along c"}, "Sn3": {"isomer_shift_mm_per_s": 1.83, "quadrupole_splitting_mm_per_s": -0.38, "Vzz_1e21_V_per_m2": 4.59, "asymmetry": 0.01, "Vzz_axis": "at right angles to c"}}, "mean_isomer_shift_mm_per_s": 2.06}, "ground_state": {"method": "r²SCAN", "program": "dft", "energy_above_hull_meV_per_atom": 29, "magnetic_order": "none"}, "notes_on_the_results": {"notes": ["By Löwdin's projections, Sn1's valence shell holds 1.59 s and 3.16 p electrons, of which the p orbital along the axis of Vzz holds 1.25 electrons, and the two across it 0.95 each on average; Sn2's valence shell holds 1.60 s and 3.16 p electrons, of which the p orbital along the axis of Vzz holds 1.26 electrons, and the two across it 0.95 each on average; Sn3's valence shell holds 1.38 s and 3.37 p electrons, of which the p orbital along the axis of Vzz holds 0.98 electrons, and the two across it 1.20 each on average. These counts move charge from anions to cations, so they compare only between sites with like neighbours, and to about 0.03 electron. In our tests such counts followed large changes of a gradient, but not always those of about 10%. In a few test crystals an s electron was worth about +3.6 mm/s of shift, and a p electron −0.4."]}, "run_times": {"this_property": ["r²SCAN single point with electric field gradients, 2 runs (10 atoms): 14 s (726 k-points) and 31 s (1,440 k-points) on 16 vCPUs (AMD EPYC).", "r²SCAN single point (10 atoms, 384 k-points): 41 s on 4 vCPUs (AMD EPYC).", "Together these used 15 vCPU-minutes."]}}